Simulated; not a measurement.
{"formula": "KBa2Cr2F11", "space_group": "I4/mmm", "property": "magnetocrystalline anisotropy and orbital moments", "method": {"name": "r²SCAN with spin–orbit coupling, in the projected form, by second variation", "program": "dft", "known_error": "On insulators with first-row d³ or high-spin d⁵ ions in our tests, it missed the measured anisotropy by up to 0.35 meV per magnetic atom. On eight of those in the DFT code, second variation missed by up to 0.13 meV, which was half of that crystal's measured value, and gave the wrong sign for one with a tiny anisotropy. r²SCAN has no unique form for spins that can tilt. On 60 random magnets with small cells, in the DFT code but with older PAW data and coarser k-meshes, the spin–orbit part in its multicollinear form, which we trust less, differed from the projected form's by a median of 21%, and had the other sign for 6. In the projected form, second variation came within 10% of self-consistent runs for 56 of the 58 of those that had both."}, "notes": ["Spin–orbit coupling is added to the collinear state by second variation. In r²SCAN the spin moments within atomic spheres are Cr ±2.36 μB. This calculation leaves out the U, so its moments and gap differ from the ground state's. Without spin–orbit coupling, and on a rough k-mesh, the gap is about 3.6 eV.", "The anisotropy is for 0 K, and includes the dipolar energy. We haven't tested the orbital moments against measurements.", "The remaining notes are on the crystal's structure and ground state.", "In our tests on five chlorides and bromides, the gap in r²SCAN with a U was up to 1.5 eV too narrow. We have tested no fluoride, whose gap may be several eV too narrow.", "r²SCAN+U can choose the wrong magnetic order, or give one to a crystal that really has none."], "caution": "Some of these results are doubtful; see the notes after them.", "values": {"anisotropy_constant_MJ_per_m3": -0.028, "anisotropy_energy_meV_per_magnetic_atom": -0.023, "easy_plane_at_right_angles_to": "c", "direction_is_clear_of_the_known_error": false, "orbital_moments_μB": {"spins along c": {"Cr": -0.023}, "spins along a": {"Cr": -0.024}}}, "structure": {"cell": {"a": 5.878, "c": 15.277}, "sites": [["K", "2a", 0, 0, 0], ["Ba", "4d", 0, 0.5, 0.25], ["Cr", "4e", 0, 0, 0.3766], ["F", "2b", 0, 0, 0.5], ["F", "4e", 0, 0, 0.2519], ["F", "16m", 0.2296, 0.2296, 0.3693]], "relaxed_in": "r²SCAN+U (U = 1 eV on Cr)", "starting_structure": "a calculated one, made by putting other elements into a structure from the Materials Project or the Crystallography Open Database and relaxing it with the learned potential PET-OMat"}, "ground_state": {"method": "r²SCAN+U", "program": "dft", "energy_above_hull_meV_per_atom": 27, "magnetic_order": "antiferromagnetic"}, "notes_on_the_results": {"notes": ["In the calculated order, spins are opposed in all of the Cr–Cr pairs at 3.77 Å. The real crystal's pattern can be another.", "The spins come out lying in the plane at right angles to c. Along c they cost 0.0230 meV per magnetic atom more, so K = −0.0279 MJ/m³. K is less than semilocal functionals usually miss by in an insulator, so which direction is easier isn't settled.", "In meV per magnetic atom, the energy along a less that along c is made of −0.0033 from spin–orbit coupling in second variation and −0.0197 from the dipolar fields between the atoms (without a sample's shape). Half the change in each element's spin–orbit energy is K +0.0000, Ba −0.0008, Cr −0.0034, F +0.0008. That splits what two elements cause together equally between them, and would add up to the first part if second order were exact.", "Orbital moments are means over a site's atoms, projected on orthogonalised (Löwdin) atomic orbitals, in second variation, and positive where parallel to the atom's spin.", "The dipolar part is summed over the spin density of the run without spin–orbit coupling. It leaves out each atom's field on itself, taking an atom to be all the points that lie nearest to it. With touching spheres as the atoms, it would be −0.0205 meV per magnetic atom, in place of −0.0197.", "In its projected form, r²SCAN sees the spin density only along the direction that is being tested, so a tilt of the spins away from that direction has no exchange field.", "The finest k-mesh has 256 points, with a smearing of 0.05 eV. The directions are compared by their free energies at that smearing. The PAW data and the cutoff, of 627 eV, are the defaults of the DFT code."]}, "run_times": {"this_property": ["r²SCAN single point (16 atoms, 32 k-points, spin-polarised): 16 s on 4 vCPUs (Intel Xeon).", "NumPy and SciPy, dipolar sum over the spin density: 11 s on 4 vCPUs (Intel Xeon).", "r²SCAN single point with force-theorem magnetic anisotropy, continued from the converged state, 2 runs (16 atoms, 32 k-points, spin-polarised): 37 s and 93 s (256-point k-mesh for the non-self-consistent bands) on 4 vCPUs (Intel Xeon).", "Together these used 10 vCPU-minutes."]}}